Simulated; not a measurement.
{"formula": "AgRhF6", "space_group": "P2_1/c", "property": "band gap and magnetic moments under pressure", "method": {"name": "r²SCAN, from cells of slightly less and more volume with the shape and atoms relaxed, at 0 K", "program": "dft", "known_error": "In our tests of r²SCAN on nine mostly stiff crystals without moments, the gap's dE/d ln V was on average 1.0 eV from the measured one and its dE/dP 7 meV per GPa, though a soft crystal's error per GPa can be many times that, and those tests say nothing of a magnet's slopes."}, "notes": ["The remaining notes are on the crystal's structure and ground state.", "r²SCAN can choose the wrong magnetic order, or give one to a crystal that really has none."], "caution": "Some of these results are doubtful; see the notes after them.", "values": {"gap_slope_with_pressure_meV_per_GPa": 3.1, "gap_slope_with_log_volume_eV": -0.08, "least_direct_gap_slope_with_log_volume_eV": 0.4, "log_moment_slope_with_log_volume": -0.01, "hydrostatic_bulk_modulus_GPa": 26.8}, "structure": {"cell": {"a": 4.96, "b": 5.581, "c": 9.525, "beta": 122.36}, "sites": [["Ag", "2a", 0, 0, 0], ["Rh", "2d", 0.5, 0, 0.5], ["F", "4e", 0.1107, 0.1604, 0.4298], ["F", "4e", 0.274, 0.6981, 0.4236], ["F", "4e", 0.4373, 0.0515, 0.2895]], "relaxed_in": "r²SCAN", "starting_structure": "a calculated one from the Alexandria database"}, "ground_state": {"method": "r²SCAN", "program": "dft", "energy_above_hull_meV_per_atom": 0, "band_gap_eV": 0.14, "magnetic_order": "ferromagnetic"}, "notes_on_the_results": {"notes": ["With 1% less and more volume (steps of 0.01 in ln V), and the shape and atoms relaxed, in the same magnetic order, the pressure changes by +0.27 and −0.26 GPa, which is a bulk modulus of 26.8 GPa. Each 1% of volume changes a by 0.36%, b by 0.21% and c by 0.55%, and the angles too.", "The r²SCAN gap changes by +1 meV when squeezed and by −1 meV when stretched, so dE/d ln V is −0.08 eV and dE/dP is 3.1 meV per GPa.", "The least direct gap changes by −4 meV when squeezed and by +4 meV when stretched, so its dE/d ln V is 0.40 eV and its dE/dP is −15.0 meV per GPa.", "The integral of the spin density's size, which is 0.26 μB per atom, changes by +0.01% when squeezed and by −0.01% when stretched, so d ln m/d ln V is −0.01. The net moment doesn't change.", "A slope of under 1 eV in the volume is within the method's error, so even its sign is unsure.", "The remaining notes are on the crystal's structure and ground state.", "Without a U, the gap in r²SCAN of a compound with moments on an open d shell can be several times too narrow.", "The ground state leaves out spin–orbit coupling, which is strong on Rh, and can change or remove the moments, and with them the order and any gap."]}, "run_times": {"this_property": ["r²SCAN relaxation in a fixed cell, 7 runs (16 atoms, 180 k-points, spin-polarised): from 18 s (1 step) to 49 s (6 steps) on 16 vCPUs (AMD EPYC), summing to 3.5 min.", "r²SCAN single point with band energies, 3 runs (16 atoms, 180 k-points, spin-polarised): from 26 s (bands at 183 k-points) to 33 s (bands at 171 k-points) on 16 vCPUs (AMD EPYC), summing to 89 s.", "Together these used 80 vCPU-minutes."]}}